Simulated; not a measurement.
{"formula": "C8H20I4N2Pb", "space_group": "P2_1/c", "property": "band gap", "method": {"name": "HSE06, without phonons or spin–orbit coupling, but for the values that name the coupling", "program": "dft", "known_error": "In our tests on ten halides of Tl or Pb, HSE06 without spin–orbit coupling missed the measured gap by 0.3 eV on average, either way."}, "notes": ["The change that spin–orbit coupling makes to the gap is from HSE06 made self-consistent with it.", "HSE06's band edges weren't searched for again with the coupling, so its gap with that may really be narrower.", "If this is a halide perovskite, its gap with the coupling is far too narrow: in our tests by 0.5 eV with germanium, and in static cubic cells by 1.1 to 2.1 with tin and 1.5 with lead.", "Coordinates of k are in the reciprocal axes of the conventional cell."], "caution": "The crystal's structure or ground state is in some doubt; see the notes after the results.", "values": {"band_gap_eV": 2.71, "gap_type": "direct", "valence_top_at": "zone-boundary point k = (0.5, 0, 0)", "conduction_bottom_at": "zone-boundary point k = (0.5, 0, 0)", "least_direct_gap_eV": 2.71, "band_gap_with_spin_orbit_eV": 1.77, "least_direct_gap_with_spin_orbit_eV": 1.77}, "structure": {"cell": {"a": 12.09, "b": 8.662, "c": 8.779, "beta": 96.49}, "sites": [["N", "4e", 0.2113, 0.0814, 0.624], ["H", "4e", 0.1275, 0.0608, 0.6184], ["H", "4e", 0.2226, 0.1898, 0.5787], ["H", "4e", 0.2101, 0.5726, 0.9396], ["H", "4e", 0.2409, 0.0834, 0.7394], ["H", "4e", 0.2751, 0.6429, 0.1169], ["H", "4e", 0.3623, 0.1057, 0.4138], ["H", "4e", 0.3768, 0.662, 0.8198], ["H", "4e", 0.4194, 0.1696, 0.6879], ["H", "4e", 0.4467, 0.7186, 0.998], ["H", "4e", 0.4703, 0.5195, 0.2209], ["Pb", "2a", 0, 0, 0], ["C", "4e", 0.2667, 0.5425, 0.0411], ["C", "4e", 0.3781, 0.0111, 0.4972], ["C", "4e", 0.4329, 0.6212, 0.9181], ["C", "4e", 0.4563, 0.0713, 0.6335], ["I", "4e", -0.0032, 0.6854, 0.187], ["I", "4e", 0.2687, 0.0229, 0.0268]], "relaxed_in": "r²SCAN+rVV10", "starting_structure": "a measured one from the Crystallography Open Database"}, "ground_state": {"method": "r²SCAN+rVV10", "program": "dft", "energy_above_hull_meV_per_atom": 44, "band_gap_eV": 2.43, "band_gap_with_spin_orbit_eV": 1.52, "magnetic_order": "none"}, "notes_on_the_results": {"notes": ["The conduction bands are as low at Γ, to within 0.01 eV.", "The remaining notes are on the crystal's structure and ground state.", "The ground state's band edges weren't searched for again with spin–orbit coupling, so its gap with that may be too wide."]}, "run_times": {"this_property": ["HSE06 single point with band energies, 2 runs (70 atoms): 24 s (4 k-points, bands at 1 k-point) and 39 s (8 k-points, bands at 2 k-points) on 32 vCPUs (AMD EPYC).", "HSE06+SOC single point with band energies (70 atoms, 4 k-points, bands at 1 k-point): 86 s on 32 vCPUs (AMD EPYC).", "Together these used 79 vCPU-minutes."]}}